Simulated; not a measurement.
{"formula": "La3Cu2Au4", "space_group": "C2/m", "property": "plasma frequency and Fermi velocity", "method": {"name": "r²SCAN", "program": "The DFT code and BoltzTraP2 26.3.1", "known_error": "In our tests on 28 metals, its plasma frequencies missed the measured ones by 13% in the median and were mostly too high, most of all in the magnets Fe and FeSn, at 1.7 and 2.6 times the measured."}, "notes": ["BoltzTraP2 interpolated the bands from 2023 irreducible k-points. The sums over the Fermi surface are at 300 K, without spin–orbit coupling. The plasma frequency is Drude's, unscreened. All electrons are taken to have one mean free path λ, which isn't calculated. Correlations that make electrons heavier are left out."], "structure": {"cell": {"a": 11.072, "b": 4.56, "c": 8.841, "beta": 110.73}, "sites": [["La", "2a", 0, 0, 0], ["La", "4i", 0.3339, 0, 0.3344], ["Cu", "4i", 0.3906, 0, 0.7176], ["Au", "4i", 0.0604, 0, 0.3831], ["Au", "4i", 0.2849, 0, 0.9329]], "relaxed_in": "r²SCAN", "starting_structure": "a calculated one from the Alexandria database"}, "values": {"plasma_frequency_eV": 4.56, "rms_fermi_velocity_1e5_m_per_s": 5.42, "resistivity_times_mean_free_path_1e-16_ohm_m2": 13.5, "lowest_plasma_frequency_eV": 3.86, "highest_plasma_frequency_eV": 4.92, "resistivity_times_mean_free_path_along_best_axis_1e-16_ohm_m2": 11.8, "resistivity_times_mean_free_path_along_worst_axis_1e-16_ohm_m2": 18.8}, "ground_state": {"method": "r²SCAN", "program": "dft", "energy_above_hull_meV_per_atom": 0, "magnetic_order": "none"}, "notes_on_the_results": {"notes": ["The plasma frequency is 4.92 eV along b, 4.83 at 15° from [10−1] and 3.86 at 2° from [101], with a root mean square of 4.56. On their own k-mesh, these sums have 0.63 states per eV and atom at the Fermi level.", "The resistivity times λ is 11.8 × 10⁻¹⁶ Ω m² along b, 12.0 at 16° from [10−1] and 18.8 at 2° from [101], with a harmonic mean of 13.5."]}, "run_times": {"this_property": ["r²SCAN single point with band energies, 8 runs (9 atoms, 240 k-points): from 14 s (bands at 113 k-points) to 37 s (bands at 1,012 k-points) on 16 vCPUs (AMD EPYC), summing to 3.6 min.", "BoltzTraP2, band interpolation and Boltzmann transport, 4 runs (9 atoms): from 4 s (5 bands, 113 irreducible k-points) to 18 s (6 bands, 2,023 irreducible k-points) on 4 vCPUs (Intel Xeon), summing to 33 s.", "Together these used 60 vCPU-minutes."]}}